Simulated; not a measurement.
{"formula": "Na3Pb2NbS6", "space_group": "C2/m", "property": "electric field gradients and quadrupole couplings", "method": {"name": "r²SCAN", "program": "dft", "known_error": "In our tests on 74 crystals, 83 quadrupole couplings of various elements lay typically 10% from the measured ones, and within 25% four times in five, though small ones can be far off."}, "notes": ["The gradients are for atoms at rest. Vzz is the tensor's principal value of largest size. A coupling is the size of eQVzz/h, for the isotope's tabulated quadrupole moment Q (Stone, IAEA, INDC(NDS)-0833, 2021). A site's number counts its element's sites in the structure's order.", "Spin–orbit coupling is left out, which can move the gradients at and beside Pb. In our tests it moved some heavy elements' by next to nothing, and Bi's in Bi₂Se₃ by over half.", "We haven't compared a gradient at Pb with measurement, so the known error doesn't cover it."], "caution": "The crystal's structure or ground state is in some doubt; see the notes after the results.", "values": {"sites": {"Na1": {"Vzz_1e21_V_per_m2": 1.14, "asymmetry": 0.35, "Vzz_axis": "at 88° to its shortest bond (to S)", "isotope": "23Na", "quadrupole_coupling_size_MHz": 2.85, "highest_NQR_line_MHz": 1.46}, "Na2": {"Vzz_1e21_V_per_m2": -0.53, "asymmetry": 0.36, "Vzz_axis": "towards a neighbouring S", "isotope": "23Na", "quadrupole_coupling_size_MHz": 1.33, "highest_NQR_line_MHz": 0.68}, "Pb": {"Vzz_1e21_V_per_m2": 3.68, "asymmetry": 0.4}, "Nb": {"Vzz_1e21_V_per_m2": -2.19, "asymmetry": 0.1, "isotope": "93Nb", "quadrupole_coupling_size_MHz": 16.9, "highest_NQR_line_MHz": 2.82}, "S1": {"Vzz_1e21_V_per_m2": -2.15, "asymmetry": 0.26, "isotope": "33S", "quadrupole_coupling_size_MHz": 3.6, "highest_NQR_line_MHz": 1.82}, "S2": {"Vzz_1e21_V_per_m2": -1.3, "asymmetry": 0.77, "isotope": "33S", "quadrupole_coupling_size_MHz": 2.19, "highest_NQR_line_MHz": 1.19}}}, "structure": {"cell": {"a": 7.012, "b": 12.143, "c": 6.876, "beta": 110.35}, "sites": [["Na", "2a", 0, 0, 0], ["Na", "4g", 0, 0.3295, 0], ["Pb", "4h", 0, 0.1661, 0.5], ["Nb", "2d", 0, 0.5, 0.5], ["S", "4i", 0.2862, 0, 0.7221], ["S", "8j", 0.2218, 0.3542, 0.7277]], "relaxed_in": "r²SCAN", "starting_structure": "a calculated one from the Alexandria database"}, "ground_state": {"method": "r²SCAN", "program": "dft", "energy_above_hull_meV_per_atom": 18, "magnetic_order": "none"}, "notes_on_the_results": {"notes": ["The remaining notes are on the crystal's structure and ground state.", "Spin–orbit coupling narrows the gap in r²SCAN little, if at all. In our tests on such compounds of Pb, Bi or Po, that gap was typically 20 to 30% narrower than HSE06's, which may itself be too wide."]}, "run_times": {"this_property": ["r²SCAN single point with electric field gradients (12 atoms, 135 k-points): 25 s on 4 vCPUs (Intel Xeon)."]}}